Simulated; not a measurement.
{"formula": "FeRhIr2", "space_group": "I-4m2", "property": "magnetic ground state among collinear orders", "method": {"name": "r²SCAN", "program": "dft", "known_error": "On metals of V to Ni other than oxides and halides in our tests, it told rightly whether a magnet has a net moment or is an antiferromagnet in 82 of 96, made strong magnets' net moments 14% too large on average, and gave moments to 13 of 22 that have no magnetic order. Its competing phases and elements may have used any of our builds. Put on one zero, their energies agreed within 0.13 meV per atom in nine of ten, but about one magnetic run in fifty ended in another state."}, "notes": ["The moments are spins alone, and a site's is that within a sphere whose radius is about 0.4 of its atom's shortest bond.", "A label such as Ir1 counts that element's sites, in the structure's order.", "The values with spin–orbit coupling rest on a further run, with no atom moved and the spins started along c. All the others leave it out.", "r²SCAN puts the magnetic metals Cr, Fe and Co too low in energy beside many of their compounds, so one that has been made can seem unstable, most of all where that element is among its competing phases.", "Plain r²SCAN's moments in the antiferromagnetic metals that we tested were about right where the measured ones are large, but 1 to 2 μB too high where those are about 2 μB or less. Plain r²SCAN also gives moments, small or large, to many metals that have no magnetic order."], "caution": "Some of these results are doubtful; see the notes after them.", "structure": {"cell": {"a": 3.797, "c": 7.572}, "sites": [["Fe", "2a", 0, 0, 0], ["Rh", "2c", 0, 0.5, 0.25], ["Ir", "2b", 0, 0, 0.5], ["Ir", "2d", 0, 0.5, 0.75]], "relaxed_in": "r²SCAN", "starting_structure": "a calculated one from the Alexandria database"}, "values": {"magnetic_order": "antiferromagnetic", "kind_of_order_is_decided_in_this_method": true, "net_moment_μB_per_formula_unit": 0.0, "site_moments_μB": {"Fe": [3.24, -3.24], "Rh": [0.21, -0.21, 0.06, -0.06], "Ir1": [0.18, -0.18, 0.0], "Ir2": [0.13, -0.13, 0.05, -0.05]}, "with_spin_orbit": {"sizes_of_spin_moments_μB": {"Fe": 3.22, "Rh": {"from": 0.06, "to": 0.2}, "Ir": {"from": 0.01, "to": 0.17}}}, "without_it_on_the_same_k_points": {"sizes_of_spin_moments_μB": {"Fe": 3.24, "Rh": {"from": 0.07, "to": 0.21}, "Ir": {"from": 0.01, "to": 0.18}}}, "list_of_orders": [{"order": "the ground state's order (spins opposed in 1/4 of the Fe–Fe pairs at 3.80 Å and 1/4 at 4.64 Å)", "energy_meV_per_magnetic_atom": -41}, {"order": "spins opposed in half of the Fe–Fe pairs at 3.80 Å and half at 4.64 Å", "energy_meV_per_magnetic_atom": -3.3}, {"order": "parallel spins", "energy_meV_per_magnetic_atom": 0}, {"order": "spins opposed in half of the Fe–Fe pairs at 3.80 Å and 1/4 at 4.64 Å", "energy_meV_per_magnetic_atom": 11.0}, {"order": "spins opposed in all of the Fe–Fe pairs at 3.80 Å and half at 4.64 Å", "energy_meV_per_magnetic_atom": 95}]}, "ground_state": {"method": "r²SCAN", "program": "dft", "energy_above_hull_meV_per_atom": 13}, "notes_on_the_results": {"notes": ["By their coarse meshes of k-points, the list's energies can be several meV off.", "Spins are opposed in 1/4 of the Fe–Fe pairs at 3.80 Å and in 1/4 at 4.64 Å. The spins form (101) layers 3.4 Å apart, two up and two down.", "This is the lowest state found from nine collinear starts. The list's distances and energies, per Fe, are from rougher runs with fewer k-points, on the structure relaxed from parallel spins. With the two compared states relaxed and with the full k-points, this state lies 35 meV per Fe below parallel spins. The list leaves out further states, from +42 up.", "By our own fit to the orders' energies, the couplings compete. So a non-collinear order, which this search leaves out, is likely to be lower.", "In its magnetic order, a distortion shifts atoms by up to 0.01 Å, which is averaged out in the structure that is given."]}}